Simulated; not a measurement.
{"formula": "Pt8Cu2Au", "space_group": "C2/m", "property": "orbital make-up of the electronic states", "method": {"name": "r²SCAN, with Löwdin's projections of the states", "program": "our DFT code", "known_error": "In our tests on 61 crystals, our DFT code and VASP agreed within 0.05 eV on a centre and 1 point on a share nine times in ten, but another choice of orbitals often changes a share by 10 to 60% of itself, and typically moves a centre by 0.1 eV, or by 0.3 for an early metal's d and 0.7 for a metal's p."}, "notes": ["Our DFT code projects the states on free atoms' orbitals, made orthogonal by Löwdin's method, and our own script averages over energy, so counts and shares are approximate.", "A shell's centre is the mean energy of the middle 80% of its filled states, over all its element's atoms, and its marks are the means around their 10% and 90% points. Its count includes its share of the bonds, so a formally empty shell has one too.", "Energies are from the Fermi level, and states are counted down to −12 eV. A shell may have gaps between its marks, so its centre is a mean and needn't be a level. Weight in a distant band can pull a mark far out, and the centre too.", "Densities of states are of both spins, and are converged to about 5%, except beside narrow peaks and in dips. Those at the Fermi level are averaged over about 0.1 eV, so beside a steep edge they take in its tail.", "The rest of the states lies in shells that aren't named, such as most elements' outer s, or in no orbital, as between the atoms. Most metals' empty p shells aren't projected on, so their neighbours' counts and shares take in part of that weight.", "These states are calculated without spin–orbit coupling, which would split Au 5d and Pt 5d."], "values": {"filled_shells": {"Pt 5d": {"electrons_per_atom": 9.0, "centre_eV": -3.21, "lower_mark_eV": -5.9, "upper_mark_eV": -0.6}, "Cu 3d": {"electrons_per_atom": 9.7, "centre_eV": -2.25, "lower_mark_eV": -4.1, "upper_mark_eV": -0.8}, "Au 5d": {"electrons_per_atom": 9.6, "centre_eV": -4.52, "lower_mark_eV": -6.5, "upper_mark_eV": -1.5}}, "states_at_the_fermi_level_per_eV_per_atom": 0.99, "mean_states_per_eV_per_atom_in_ranges_from_the_fermi_level": {"−1.5 to 0 eV": 1.44, "−0.3 to 0 eV": 1.21, "0 to 0.3 eV": 0.77, "0 to 1.5 eV": 0.43}, "shares_at_the_fermi_level_percent": {"Pt 5d": 83, "Cu 3d": 7, "Au 5d": 3, "the rest": 7}, "states_at_the_fermi_level_per_eV_per_atom_of_its_element": {"Pt 5d": 1.13, "Cu 3d": 0.37, "Au 5d": 0.34}}, "structure": {"cell": {"a": 14.124, "b": 3.871, "c": 6.201, "beta": 105.3}, "sites": [["Pt", "4i", 0.0973, 0, 0.4566], ["Pt", "4i", 0.184, 0, 0.9112], ["Pt", "4i", 0.3572, 0, 0.8018], ["Pt", "4i", 0.4503, 0, 0.279], ["Cu", "4i", 0.272, 0, 0.3647], ["Au", "2a", 0, 0, 0]], "relaxed_in": "r²SCAN", "starting_structure": "a calculated one from the Alexandria database"}, "ground_state": {"method": "r²SCAN", "program": "our DFT code", "energy_above_hull_meV_per_atom": 55, "magnetic_order": "none"}, "notes_on_the_results": {"notes": ["Within 1.5 eV of the Fermi level the density of states, per eV and atom and averaged over about 0.1 eV, is highest (1.63) at −0.95 eV. Within 1.5 eV of the Fermi level it is lowest (0.26) at +0.95 eV."]}, "run_times": {"this_property": ["Our DFT code, r²SCAN single point with density of states (11 atoms, 600 k-points, 3,564-point k-mesh for the density of states): 80 s on 16 vCPUs (AMD EPYC)."]}}